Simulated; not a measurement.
{"formula": "Ba(ClO4)2·3H2O", "space_group": "P6_3/m", "property": "effective masses", "method": {"name": "r²SCAN without spin–orbit coupling or phonons, as the bare bands' conductivity masses, averaged over each edge's carriers at 300 K", "program": "The DFT code and BoltzTraP2 26.3.1", "known_error": "We have no test on bands as narrow as its holes', whose masses depend strongly on the functional, and whose real carriers often hop as small polarons, while in our tests the electrons' masses of 12 semiconductors were 8% off HSE06's."}, "notes": ["A carrier's mass is the harmonic mean over directions.", "The distance to the next band is the least at one k-point, among the states within 0.1 eV of the edge.", "The remaining notes are on the crystal's structure and ground state.", "The gap in r²SCAN is typically 20 to 30% too narrow, by our tests."], "values": {"electron_mass_mₑ": 0.56, "electron_masses_by_direction_mₑ": {"in the ab plane": 0.6, "along c": 0.49}, "electron_density_of_states_mass_mₑ": 0.55, "effective_density_of_conduction_states_at_300_K_per_cm3": 1e+19, "conduction_bottom_at": "Γ", "distance_to_the_next_conduction_band_eV": 0.91, "hole_mass_mₑ": 8.7, "hole_masses_by_direction_mₑ": {"in the ab plane": 28, "along c": 3.7}, "hole_density_of_states_mass_mₑ": 13, "effective_density_of_valence_states_at_300_K_per_cm3": 1.2e+21, "valence_top_at": "M", "distance_to_the_next_valence_band_eV": 0.0}, "structure": {"cell": {"a": 7.257, "c": 9.651}, "sites": [["Ba", "2b", 0, 0, 0], ["H", "6h", 0.0427, 0.3108, 0.25], ["H", "6h", 0.3991, 0.2004, 0.25], ["Cl", "4f", "1/3", "2/3", 0.0329], ["O", "4f", "1/3", "2/3", 0.6167], ["O", "6h", 0.2541, 0.0831, 0.25], ["O", "12i", 0.1762, 0.718, 0.0833]], "relaxed_in": "r²SCAN", "starting_structure": "a measured one from the Crystallography Open Database"}, "ground_state": {"method": "r²SCAN", "program": "dft", "energy_above_hull_meV_per_atom": 47, "magnetic_order": "none"}, "run_times": {"this_property": ["r²SCAN single point with band energies, 5 runs (40 atoms, 48 k-points): from 9 s (bands at 24 k-points) to 44 s (bands at 148 k-points) on 16 vCPUs (AMD EPYC), summing to 2.4 min.", "BoltzTraP2, band interpolation and Boltzmann transport (40 atoms, 13 bands, 169 irreducible k-points): 6 s on 4 vCPUs (AMD EPYC).", "Together these used 39 vCPU-minutes."]}}